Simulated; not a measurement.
{"formula": "HfMn6Ga2Sn4", "space_group": "P6/mmm", "property": "Bader charges", "method": {"name": "r²SCAN, with Bader's analysis of the density", "program": "our DFT code", "known_error": "In our tests on over 100 crystals, our DFT code's and VASP's mean charges of an element differed by 0.01 e in the median, and by about 0.3 e at most, in perchlorates, where our DFT code's match a calculation with all the electrons."}, "notes": ["Sites are numbered by element in the order of the structure's list, and are given only where an element's atoms differ by 0.05 e or more.", "A Bader charge is not an oxidation state: in a salt it's usually smaller, and in an alloy it also counts how the atoms share the space.", "Our own script averages the atoms' charges, and gives any maximum of the density on a bond between two like atoms of a non-metal or metalloid to those atoms.", "Electrons between the atoms, as in an electride, count as an atom's unless the density has a maximum there.", "The values leave out spin–orbit coupling.", "The remaining notes are on the crystal's structure and ground state.", "r²SCAN puts grey tin, the reference for Sn, about 0.1 eV per atom too far below white tin, the metal (against the real difference in Mehl et al., arXiv:2010.07168). So a metal's formation energy can be about 0.1 eV too high for each Sn atom, as our fit to measured intermetallics also finds, with a wide scatter. That changes its energy above the hull only where elemental Sn is a competing phase.", "r²SCAN can give a metal moments that are too large, or that the real one lacks, and can choose the wrong order.", "r²SCAN's large moments on Mn made several metals' volumes over 5% too large in our tests."], "structure": {"cell": {"a": 5.502, "c": 8.827}, "sites": [["Hf", "1a", 0, 0, 0], ["Mn", "6i", 0.5, 0, 0.2292], ["Ga", "2c", "1/3", "2/3", 0], ["Sn", "2d", "1/3", "2/3", 0.5], ["Sn", "2e", 0, 0, 0.3304]], "relaxed_in": "r²SCAN", "starting_structure": "a calculated one, made by putting other elements into a structure from the Materials Project or the Crystallography Open Database and relaxing it with the learned potential PET-OMat"}, "values": {"mean_charges_e": {"Hf": 1.41, "Mn": 0.28, "Ga": -0.75, "Sn": -0.41}, "charges_of_unlike_sites_e": {"Sn1": -0.26, "Sn2": -0.55}, "mean_basin_volumes_Å3": {"Hf": 17.1, "Mn": 13.7, "Ga": 18.7, "Sn": 23.7}}, "ground_state": {"method": "r²SCAN", "program": "our DFT code", "energy_above_hull_meV_per_atom": 20, "magnetic_order": "ferromagnetic"}, "run_times": {"this_property": ["Our DFT code, r²SCAN single point with Bader charges (13 atoms, 486 k-points, spin-polarised): 41 s on 16 vCPUs (AMD EPYC)."]}}